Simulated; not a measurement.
{"formula": "K2BaNpO5", "space_group": "Immm", "property": "magnetic ground state among collinear orders", "method": {"name": "r²SCAN+U (U = 1 eV on Np)", "program": "dft", "known_error": "Our tests don't give its error for the magnetic order of a compound of Np or Pu, and it can choose the wrong order, or give one to a crystal that really has none."}, "notes": ["The moments are spins alone, and a site's is that within a sphere whose radius is about 0.4 of its atom's shortest bond.", "A label such as O2 counts that element's sites, in the structure's order.", "The values with spin–orbit coupling rest on a further run, with no atom moved and the spins started along c. All the others leave it out. A small change in an actinide's spin doesn't show that the coupling matters little.", "The moments on neptunium are the spins alone, without the orbital moment, which opposes the spin and is usually as large or larger. The real moments on neptunium, and their order, may be quite different, or they may vanish.", "With spin–orbit coupling a gap in r²SCAN+U is usually too narrow, so it needn't be nearer the real one than the gap without."], "caution": "Some of these results are doubtful; see the notes after them.", "values": {"magnetic_order": "antiferromagnetic", "kind_of_order_is_decided_in_this_method": true, "net_moment_μB_per_formula_unit": 0.0, "site_moments_μB": {"Np": [1.03, -1.03], "O2": [0.06, -0.06]}, "with_spin_orbit": {"sizes_of_spin_moments_μB": {"Np": 0.96}}, "without_it_on_the_same_k_points": {"sizes_of_spin_moments_μB": {"Np": 1.03}}, "list_of_orders": [{"order": "the ground state's order (spins opposed in all of the Np–Np pairs at 4.27 Å, all at 6.05 Å and half at 7.35 Å)", "energy_meV_per_magnetic_atom": -6.3}, {"order": "spins opposed in all of the Np–Np pairs at 4.27 Å, none at 6.05 Å and half at 7.35 Å", "energy_meV_per_magnetic_atom": -6.0}, {"order": "spins opposed in none of the Np–Np pairs at 4.27 Å, all at 6.05 Å and half at 7.35 Å", "energy_meV_per_magnetic_atom": -0.2}, {"order": "spins opposed in none of the Np–Np pairs at 4.27 Å, none at 6.05 Å and all at 7.35 Å", "energy_meV_per_magnetic_atom": 0.0}, {"order": "parallel spins", "energy_meV_per_magnetic_atom": 0}]}, "structure": {"cell": {"a": 4.267, "b": 6.048, "c": 12.704}, "sites": [["K", "4i", 0, 0, 0.2794], ["Ba", "2b", 0, 0.5, 0.5], ["Np", "2d", 0.5, 0, 0.5], ["O", "2c", 0.5, 0.5, 0], ["O", "8l", 0, 0.2592, 0.1104]], "relaxed_in": "r²SCAN+U (U = 1 eV on Np)", "starting_structure": "a calculated one from the Alexandria database"}, "ground_state": {"method": "r²SCAN+U", "program": "dft", "energy_above_hull_meV_per_atom": 13}, "notes_on_the_results": {"notes": ["By their coarse meshes of k-points, the list's energies can be several meV off.", "Spins are opposed in all of the Np–Np pairs at 4.27 Å and in all at 6.05 Å. The spins form alternating (110) layers, 3.5 Å apart. The pairs that O bridges at over 140° are Np–O–Np at 4.27 Å (180°), all opposed.", "This is the lowest state found from six collinear starts. The list's distances and energies, per Np, are from rougher runs with fewer k-points, on the structure relaxed from parallel spins. With the full k-points, and relaxed only where that promised a gain, this state lies 6.2 meV per Np below parallel spins. Relaxing this order promised next to no gain, so its structure is the one to which the parallel start relaxed. The list leaves out the state without moments, which lies at +895.", "The electrons with a U may settle in several states, and this is the lowest that a search found in this cell."]}}